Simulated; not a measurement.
{"formula": "Y(CN2)F", "space_group": "P2_1/m", "property": "point defect", "of": {"defect": "F vacancy"}, "method": {"name": "HSE06 supercell at one k-point, with the atoms held where r²SCAN left them after a search in PBEsol, and corrected for its size", "program": "VASP 6.6.1, with our DFT code for the band gap and the permittivities, and pydefect 0.10.1 for the correction", "known_error": "Seven anion vacancies' levels were 0.5 eV from measured ones on average."}, "notes": ["Charges from +1 to −1 were calculated, in a supercell of 80 atoms whose images lie 10.5 Å apart. There, at one mean-value k-point, away from Γ, VASP relaxed six defect structures with PBEsol, and then, with r²SCAN, the best at each charge that the defect held. A relaxation stops, often at its first step in the second functional, once it is predicted to gain under 4 meV more in the first or 8 meV in the second, and that gain is counted. One that runs out of steps may have up to 50 meV left. The size correction (after Kumagai and Oba) uses a static permittivity of 8.2 to 13.9 by axis.", "The remaining notes are on the crystal's structure and ground state.", "The gap in r²SCAN is typically 20 to 30% too narrow, by our tests."], "caution": "Some of these results are doubtful; see the notes after them.", "values": {"host_band_gap_eV": 4.56, "stable_charges": [1, 0, -1], "transition_levels": [{"charges": "+1/0", "above_valence_band_eV": 3.91, "below_conduction_band_eV": 0.65}, {"charges": "0/-1", "above_valence_band_eV": 4.1, "below_conduction_band_eV": 0.46}]}, "structure": {"cell": {"a": 5.421, "b": 3.504, "c": 6.452, "beta": 97.38}, "sites": [["Y", "2e", 0.1443, 0.25, 0.2687], ["C", "2e", 0.3517, 0.25, 0.8318], ["N", "2e", 0.1381, 0.25, 0.8803], ["N", "2e", 0.5595, 0.25, 0.7831], ["F", "2e", 0.8346, 0.25, 0.4867]], "relaxed_in": "r²SCAN", "starting_structure": "a calculated one from the Alexandria database"}, "ground_state": {"method": "r²SCAN", "program": "our DFT code", "energy_above_hull_meV_per_atom": 12, "magnetic_order": "none"}, "notes_on_the_results": {"notes": ["VASP then ran HSE06 on three of the defect's structures and on the perfect cell, with the atoms held. Those are the states that were stable in r²SCAN or might become so, and the hybrid hasn't tested any other charge. The valence-band top is the perfect cell's highest level, moved by r²SCAN's step from its k-point to the true top, and the gap of 4.6 eV is HSE06's by our DFT code.", "As the Fermi level rises through the gap, the defect's charge goes from +1 to 0, then −1. (+1/0) lies 3.91 eV above the valence-band top and 0.65 eV below the conduction-band bottom. (0/−1) lies 4.10 eV above the valence-band top and 0.46 eV below the conduction-band bottom.", "Counting from the valence-band top, the study from r²SCAN's energies, in the same gap, has (+1/0) at 3.75 eV; (0/−1) at 4.01 eV.", "At a charge of +1, its 3 nearest Y (at first 2.32 to 2.35 Å away) move about 0.15 Å outwards, its 2 nearest F (at first 2.50 Å away) move about 0.5 Å inwards, its nearest N (at first 2.57 Å away) moves about 0.25 Å inwards, and its 2 nearest C (at first 2.79 Å away) move by under 0.05 Å on average. At a charge of 0, with one unpaired electron and 79% of the atoms' spin on three Y, its 3 nearest Y (at first 2.32 to 2.35 Å away) move by under 0.05 Å on average, its 2 nearest F (at first 2.50 Å away) move about 0.1 Å inwards, its nearest N (at first 2.57 Å away) moves about 0.1 Å inwards, and its 2 nearest C (at first 2.79 Å away) move about 0.05 Å inwards. At a charge of −1, its 3 nearest Y (at first 2.32 to 2.35 Å away) move by up to 0.1 Å outwards and 0.1 Å inwards, its 2 nearest F (at first 2.50 Å away) move by up to 0.3 Å inwards, its nearest N (at first 2.57 Å away) moves about 0.2 Å inwards, and its 2 nearest C (at first 2.79 Å away) move by up to 0.7 Å inwards.", "The charge 0 is stable by only 0.09 eV, which is within this method's error, so it may not be stable at all. HSE06 often makes so wide a gap too narrow, by a few tenths of an eV or, in the widest, by over 2 eV, so levels may lie further from one edge or both than is given, and one just inside the true gap may be missed."]}, "run_times": {"this_property": ["Our DFT code, r²SCAN single point (10 atoms, 80 k-points): 6 s on 4 vCPUs (Intel Xeon).", "Our DFT code, HSE06 single point with band energies (10 atoms, 48 k-points, bands at 1 k-point): 19 s on 16 vCPUs (AMD EPYC).", "Our DFT code, r²SCAN single point with band energies (10 atoms, 160 k-points, bands at 4 k-points): 9 s on 4 vCPUs (Intel Xeon).", "Our DFT code, r²SCAN DFPT Γ-point phonons, permittivity and Born charges with their ground state (10 atoms, 80 k-points, further k-points of its own for the field's response): 14 s on 16 vCPUs (AMD EPYC).", "pydefect, finite-size charge corrections, 7 runs: 2 to 3 s each on 4 vCPUs (AMD EPYC), summing to 16 s.", "Its runs, timed or not, include those on the perfect crystal, and the semilocal search for the defect's structures."]}}